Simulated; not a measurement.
{"formula": "NaSn2VCl8", "space_group": "P2/m", "property": "relaxed structure and formation energy", "method": {"name": "r²SCAN+U+rVV10 (U = 1 eV on V)", "program": "dft", "known_error": "On oxides and halides with a U in our tests, it missed measured formation enthalpies by 0.03 eV per atom and volumes by 2% on average. Its competing phases and elements may have used any of our builds. Put on one zero, their energies agreed within 0.13 meV per atom in nine of ten, but about one magnetic run in fifty ended in another state."}, "notes": ["A learned potential took the relaxation's first steps, and DFT finished it. No distortion of lower symmetry was looked for, except any that an order of spins or orbitals brings, so the crystal may be unstable against one.", "The values with spin–orbit coupling rest on a further run, with no atom moved and the spins started along c. All the others leave it out.", "The hull is built from a list of measured and predicted phases of these elements, in the same method. Most of those were relaxed by a learned potential and then loosely by DFT, which in a few left the potential's cell as it was.", "The energies of the metals with a U, and of O₂, F₂ and Cl₂, each have a shift that is fitted to measured formation enthalpies.", "A label such as Cl1 counts that element's sites, in the structure's order.", "The formation energy is relative to bcc Na, grey Sn, V's fitted energy and Cl₂'s fitted energy.", "Our list of phases has no other structure of this formula, so none was compared.", "Its gap is called direct or indirect in the zone of the magnetic cell, which is twice as large as the crystal's primitive cell and folds its bands.", "In our tests on five chlorides and bromides, the gap in r²SCAN with a U was up to 1.5 eV too narrow.", "r²SCAN+U+rVV10 can choose the wrong magnetic order, or give one to a crystal that really has none."], "caution": "Some of these results are doubtful; see the notes after them.", "structure": {"cell": {"a": 6.17, "b": 7.706, "c": 6.62, "beta": 93.14}, "sites": [["Na", "1a", 0, 0, 0], ["Sn", "2l", 0.5, 0.2636, 0.5], ["V", "1b", 0, 0.5, 0], ["Cl", "2m", 0.273, 0, 0.645], ["Cl", "2n", 0.1858, 0.5, 0.7005], ["Cl", "4o", 0.2383, 0.2729, 0.1355]], "relaxed_in": "r²SCAN+U+rVV10 (U = 1 eV on V)", "before_relaxation": {"source": "a calculated one from the Alexandria database", "space_group": "P2/m", "cell": {"a": 6.317, "b": 7.983, "c": 6.6, "beta": 92.39}, "sites": [["Na", "1a", 0, 0, 0], ["Sn", "2l", 0.5, 0.2604, 0.5], ["V", "1b", 0, 0.5, 0], ["Cl", "2m", 0.2818, 0, 0.6537], ["Cl", "2n", 0.2032, 0.5, 0.7062], ["Cl", "4o", 0.2232, 0.2801, 0.1449]]}}, "values": {"formation_energy_eV_per_atom": -1.368, "energy_above_hull_meV_per_atom": 62, "band_gap_eV": 1.08, "gap_is_direct": true, "least_direct_gap_eV": 1.08, "density_g_per_cm3": 3.14, "volume_Å3_per_atom": 26.19, "magnetic_order": "antiferromagnetic", "kind_of_order_is_decided_in_this_method": true, "net_moment_μB_per_formula_unit": 0.0, "formation_energy_with_spin_orbit_eV_per_atom": -1.363, "band_gap_with_spin_orbit_eV": 1.07, "dimensions_of_bonding": 3, "is_polar": false, "nearest_neighbours_Å": {"V–Cl": 2.34, "Sn–Cl": 2.68, "Na–Cl": 2.69}, "neighbours": {"Na": "6 Cl (4 at 2.69 and 2 at 2.97 Å) [NaCl₆ octahedron, uneven bonds, angles 77 to 103°]", "Sn": "6 Cl (2 at 2.68, 2 at 2.83 and 2 at 3.02 Å) [SnCl₆ octahedron, uneven bonds, angles 81 to 106°]", "V": "6 Cl (2 at 2.34 and 4 at 2.43 Å) [VCl₆ octahedron]", "Cl1": "2 Sn at 2.68 Å (99° apart) and 1 Na at 2.97 Å", "Cl2": "1 V at 2.34 Å and 2 Sn at 3.02 Å", "Cl3": "1 V at 2.43 Å, 1 Na at 2.69 Å and 1 Sn at 2.83 Å"}, "shortest_distances_of_other_pairs_Å": {"Sn–Sn": 3.64, "Na–V": 3.85}, "lowest_mixture_of_other_formulas": [{"formula": "NaSn2Cl5", "space_group": "Pnnm", "share_of_atoms": 0.5, "formation_energy_eV_per_atom": -1.386, "structure_is_from": "the Materials Project"}, {"formula": "SnVCl6", "space_group": "P-31c", "share_of_atoms": 0.25, "formation_energy_eV_per_atom": -1.34, "structure_is_by_analogy": true}, {"formula": "VCl2", "space_group": "P-3m1", "share_of_atoms": 0.156, "formation_energy_eV_per_atom": -1.623, "structure_is_from": "the Materials Project"}, {"formula": "Na2SnCl6", "space_group": "P2_1/c", "share_of_atoms": 0.094, "formation_energy_eV_per_atom": -1.588, "structure_is_by_analogy": true}], "energy_above_that_mixture_meV_per_atom": 62}, "notes_on_the_results": {"notes": ["Through its 6 Cl, Na shares edges with 2 V, and corners with 8 Sn. Through its 6 Cl, Sn shares edges with 2 Sn, and corners with 4 Na and 4 V. Through its 6 Cl, V shares edges with 2 Na, and corners with 8 Sn.", "Occupations of the d shells' natural orbitals, out of 1 for each spin, with U = 1 eV on V: V, majority 0.99 × 2, 0.31, 0.26, 0.15 and minority 0.24, 0.21, 0.10, 0.07, 0.06.", "The electrons with a U may settle in several states, and this is the lowest that a search found in this cell."]}, "run_times": {"relaxation_and_ground_state": ["The learned potential PET-OMat, first guess at the structure, which DFT may not use (12 atoms): 12 s on 4 vCPUs (Intel Xeon).", "r²SCAN+U+rVV10 single point, 6 runs (12 atoms): from 6 s (24 k-points, light settings) to 38 s (36 k-points, spin-polarised) on 4 vCPUs, summing to 2.1 min.", "r²SCAN+U+rVV10 single point, 12 runs (spin-polarised): from 9 s (24 atoms, 12 k-points, light settings) to 41 s (12 atoms, 126 k-points) on 16 vCPUs (Intel Xeon), summing to 3.9 min.", "r²SCAN+U+rVV10 search for the lowest filling of the orbitals, 2 runs (spin-polarised, light settings): 67 s (24 atoms, 5 k-points) and 2.1 min (12 atoms, 8 k-points) on 4 vCPUs (Intel Xeon).", "r²SCAN+U+rVV10 relaxation (12 atoms, 36 k-points, spin-polarised, 9 steps): 27 s on 16 vCPUs (Intel Xeon).", "r²SCAN+U+rVV10 single point with band energies, 3 runs (24 atoms, spin-polarised): from 25 s (12 k-points, bands at 10 k-points) to 1.7 min (63 k-points, bands at 49 k-points) on 16 vCPUs (Intel Xeon), summing to 3.0 min.", "r²SCAN+U+rVV10+SOC single point with band energies (24 atoms, 12 k-points, bands at 10 k-points): 52 s on 16 vCPUs (Intel Xeon).", "Together these used 2.6 vCPU-hours."]}}